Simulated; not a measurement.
{"formula": "HfNiSi2", "space_group": "Immm", "property": "optical response and colour of a metal", "method": {"name": "r²SCAN", "program": "dft", "known_error": "In our tests on 21 metals, its reflectance near 633 nm missed the measured one by 4 percentage points in the median, but by 19 to 28 in copper, TiN and AuAl₂, and in an earlier test by 38 in VN."}, "notes": ["The spectrum is that of independent particles, without local fields or spin–orbit coupling. The free electrons' damping isn't calculated, but taken as 0.1 eV. The transitions between bands are smeared by 0.1 eV, and their lifetimes, which would smooth peaks and dips, are left out.", "A reflectance is a flat surface's at normal incidence, and the colour is that of its mirror reflection in daylight. They and ε are means over polarisations. The film is free-standing and has that mean ε, and the sunlight is AM1.5G. The sphere is far smaller than the wavelength, and a value for a range is a mean over photon energy.", "The lowest plasmon is taken as the first energy at which ε₁ rises through zero with an ε₂ under 2, or under 5 if that zero is sharp. The strongest peak of energy loss can lie far higher. Over 8 eV ε₁ often grazes zero, so the plasmon can be many eV wide, and another zero could have counted. Its energy hasn't been tested against measurement."], "values": {"unscreened_plasma_energy_of_free_electrons_eV": 2.67, "least_unscreened_plasma_energy_over_polarisations_eV": 2.47, "polarisation_of_plasmon_and_onset": "along a", "lowest_plasmon_eV": 19.73, "interband_onset_eV": null, "reflectance_percent": {"450 nm": 45, "550 nm": 52, "633 nm": 48, "650 nm": 48}, "permittivity_at_633_nm": {"ε1": 6.6, "ε2": 18}, "interband_ε2": {"0.5 eV": 72, "0.75 eV": 50, "1 eV": 38, "1.25 eV": 27, "1.5 eV": 23, "2 eV": 19, "3 eV": 15, "5 eV": 13}, "colour_CIELAB": {"L*": 76, "a*": -4, "b*": 5, "C*": 6}, "sunlight_absorbed_by_an_opaque_piece_percent": 46, "daylight_through_a_10_nm_film_percent": 22, "width_of_hyperbolic_range_eV": 0.0, "absorption_of_a_small_sphere_in_water_um2_per_um3": {"400 to 700 nm": 13, "700 to 1350 nm": 5.4}, "mean_interband_ε2_from_800_to_2500_nm": 39}, "structure": {"cell": {"a": 5.128, "b": 7.637, "c": 17.159}, "sites": [["Hf", "4i", 0, 0, 0.1387], ["Hf", "8l", 0, 0.2554, 0.4045], ["Ni", "4g", 0, 0.2547, 0], ["Ni", "8k", 0.25, 0.25, 0.25], ["Si", "4e", 0.2615, 0, 0], ["Si", "4f", 0.2678, 0.5, 0], ["Si", "4i", 0, 0, 0.2933], ["Si", "4j", 0.5, 0, 0.214], ["Si", "8l", 0, 0.3496, 0.1402]], "relaxed_in": "r²SCAN", "starting_structure": "a guess, made by putting other elements into another crystal's structure, and relaxing or resizing it with learned potentials"}, "ground_state": {"method": "r²SCAN", "program": "dft", "energy_above_hull_meV_per_atom": 31, "magnetic_order": "none"}, "notes_on_the_results": {"notes": ["The free electrons' plasma energy is 2.67 eV (2.9 along a, 2.5 along b and 2.6 along c). The plasmon is given for light polarised along a, where the crystal conducts best. That polarisation's ε₁ first rises through zero at 0.66 eV, but with an ε₂ of 59 that is too damped to count as a plasmon. The lowest zero that is sharp, or has little loss, is the plasmon at 19.73 eV.", "For light polarised along a, the ε₂ of the transitions between bands is already over 1 at 0.3 eV, the lowest energy that is looked at, so no onset is given. A clear window, in which it stays under 1 just above the plasmon, is looked for only where the plasmon lies under 5 eV.", "At 633 nm, depending on the polarisation, it reflects 47% along a, 45% along b and 52% along c, a contrast of 7 points.", "The absorption of a small sphere of it in water has no strong, clear peak between 0.5 and 5 eV, but rises to 37 μm² per μm³ by 5 eV. The sphere's plasmon needs ε₁ near −3.5 and a small ε₂.", "From 4.41 eV to 5.33 eV, ε₁ is negative for one polarisation and positive for another, and that is the widest of several such stretches. But to count as hyperbolic it has to be larger in size than ε₂ in both, and no such range is 0.05 eV wide. Within that stretch it comes nearest at 4.64 eV, where ε is −0.62 + 12i along a, 3.8 + 14i along b and 2.3 + 11i along c."]}, "run_times": {"this_property": ["r²SCAN single point with independent-particle optics (24 atoms, 200 k-points, 100-point k-mesh for the optics, 322 bands, k·p interpolation between the k-points): 71 s on 16 vCPUs (Intel Xeon)."]}}